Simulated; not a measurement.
{"formula": "WFe2Ir", "space_group": "P4/mmm", "property": "optical response and colour of a metal", "method": {"name": "r²SCAN", "program": "dft", "known_error": "In our tests on 21 metals, its reflectance near 633 nm missed the measured one by 4 percentage points in the median, but by 19 to 28 in copper, TiN and AuAl₂, and in an earlier test by 38 in VN."}, "notes": ["The spectrum is that of independent particles, without local fields or spin–orbit coupling. The free electrons' damping isn't calculated, but taken as 0.1 eV. The transitions between bands are smeared by 0.1 eV, and their lifetimes, which would smooth peaks and dips, are left out.", "A reflectance is a flat surface's at normal incidence, and the colour is that of its mirror reflection in daylight. They and ε are means over polarisations. The film is free-standing and has that mean ε, and the sunlight is AM1.5G. The sphere is far smaller than the wavelength, and a value for a range is a mean over photon energy. The dip is the lowest clear local minimum from 390 to 750 nm, and its place is only rough.", "These are the figures of the magnetic order that is given, and can change much with that order. The plasma energy and colour can be far off if the moments are false.", "The lowest plasmon is taken as the first energy at which ε₁ rises through zero with an ε₂ under 2, or under 5 if that zero is sharp. The strongest peak of energy loss can lie far higher. Over 8 eV ε₁ often grazes zero, so the plasmon can be many eV wide, and another zero could have counted. Its energy hasn't been tested against measurement.", "The remaining notes are on the crystal's structure and ground state.", "r²SCAN puts the magnetic metals Cr, Fe and Co too low in energy beside many of their compounds, so one that has been made can seem unstable, most of all where that element is among its competing phases.", "r²SCAN can give a metal moments that are too large, or that the real one lacks, and can choose the wrong order."], "values": {"unscreened_plasma_energy_of_free_electrons_eV": 5.39, "least_unscreened_plasma_energy_over_polarisations_eV": 5.19, "polarisation_of_plasmon_and_onset": "none, as they are those of the mean ε", "lowest_plasmon_eV": 15.78, "interband_onset_eV": null, "reflectance_percent": {"450 nm": 58, "550 nm": 63, "633 nm": 63, "650 nm": 63}, "permittivity_at_633_nm": {"ε1": -0.18, "ε2": 37}, "dip_in_reflectance": {"wavelength_nm": 440, "reflectance_percent": 58}, "interband_ε2": {"0.5 eV": 45, "0.75 eV": 50, "1 eV": 51, "1.25 eV": 44, "1.5 eV": 44, "2 eV": 37, "3 eV": 24, "5 eV": 10}, "plasmonic_quality_−ε1/ε2_at_633_nm": 0.0, "colour_CIELAB": {"L*": 84, "a*": -1, "b*": 4, "C*": 4}, "sunlight_absorbed_by_an_opaque_piece_percent": 35, "daylight_through_a_10_nm_film_percent": 12, "width_of_hyperbolic_range_eV": 0.0, "absorption_of_a_small_sphere_in_water_um2_per_um3": {"400 to 700 nm": 9.2, "700 to 1350 nm": 3.1}, "mean_interband_ε2_from_800_to_2500_nm": 47}, "structure": {"cell": {"a": 3.846, "c": 3.558}, "sites": [["W", "1a", 0, 0, 0], ["Fe", "2e", 0, 0.5, 0.5], ["Ir", "1c", 0.5, 0.5, 0]], "relaxed_in": "r²SCAN", "starting_structure": "a calculated one from the Alexandria database"}, "ground_state": {"method": "r²SCAN", "program": "dft", "energy_above_hull_meV_per_atom": 144, "magnetic_order": "antiferromagnetic"}, "notes_on_the_results": {"notes": ["The free electrons' plasma energy is 5.39 eV (5.2 across c and 5.8 along c). The mean ε₁ first rises through zero at 0.79 eV, but with an ε₂ of 58 that is too damped to count as a plasmon. The lowest zero that is sharp, or has little loss, is the plasmon at 15.78 eV.", "Up to 8 eV, the mean ε₂ of the transitions between bands has a local peak of 54 at 0.9 eV. It is already over 1 at 0.3 eV, the lowest energy that is looked at, so no onset is given. A clear window, in which it stays under 1 just above the plasmon, is looked for only where the plasmon lies under 5 eV.", "At 633 nm, by axis, ε is 0.17 + 38i across c and −0.90 + 36i along c.", "The absorption of a small sphere of it in water has no strong, clear peak between 0.5 and 5 eV, but rises to 47 μm² per μm³ by 5 eV. The sphere's plasmon needs ε₁ near −3.5 and a small ε₂.", "From 0.76 eV to 1.97 eV, ε₁ is negative for one polarisation and positive for another. But to count as hyperbolic it has to be larger in size than ε₂ in both, and no such range is 0.05 eV wide. Within that stretch it comes nearest at 1.28 eV, where ε is 12 + 45i across c and −12 + 46i along c."]}, "run_times": {"this_property": ["r²SCAN single point with independent-particle optics (4 atoms, 3,888 k-points, 972-point k-mesh for the optics, 71 bands, k·p interpolation between the k-points, spin-polarised): 42 s on 16 vCPUs (AMD EPYC)."]}}